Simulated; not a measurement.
{"formula": "Fe3S", "space_group": "I-4", "property": "band gap", "method": {"name": "HSE06, without phonons or spin–orbit coupling", "program": "dft", "known_error": "In our tests HSE06 left no gap in two magnets that are measured to have one of about 1 eV or more."}, "notes": ["The calculation keeps the crystal's symmetry, so it could miss a gap that needs orbitals or charges to order, or atoms to pair.", "The remaining notes are on the crystal's structure and ground state.", "r²SCAN can give a metal moments that are too large, or that the real one lacks, and can choose the wrong order.", "r²SCAN puts the magnetic metals Cr, Fe and Co too low in energy beside many of their compounds, so this crystal's energy above the hull may be too high."], "caution": "The crystal's structure or ground state is in some doubt; see the notes after the results.", "values": {"band_gap_eV": 0.0}, "structure": {"cell": {"a": 9.036, "c": 4.81}, "sites": [["Fe", "8g", 0.0397, 0.1549, 0.2189], ["Fe", "8g", 0.082, 0.6025, 0.027], ["Fe", "8g", 0.1653, 0.7187, 0.4952], ["S", "8g", 0.0515, 0.2039, 0.7376]], "relaxed_in": "r²SCAN", "starting_structure": "a calculated one from the Materials Cloud three-dimensional crystals database, as copied in the data set Massive Atomic Diversity"}, "ground_state": {"method": "r²SCAN", "program": "dft", "energy_above_hull_meV_per_atom": 191, "band_gap_eV": 0.0, "magnetic_order": "ferromagnetic"}, "notes_on_the_results": {"notes": ["Neither spin has a gap at the Fermi level in HSE06.", "The remaining notes are on the crystal's structure and ground state.", "Another structure of this formula, one from the Materials Project in space group Pnma, lies 23 meV per atom below the crystal."]}, "run_times": {"this_property": ["HSE06 single point with band energies (16 atoms, 81 k-points, bands at 11 k-points, spin-polarised): 11 min on 16 vCPUs (AMD EPYC).", "PBEsol+U single point, 6 runs (16 atoms, 3×3×3 k-mesh, spin-polarised): 18 to 27 s each on 4 vCPUs (AMD EPYC), summing to 2.1 min.", "PBEsol+U search for the lowest filling of the orbitals (16 atoms, 3×3×3 k-mesh, spin-polarised, light settings): 8.2 min on 4 vCPUs (AMD EPYC).", "HSE06 single point with band energies, with its SCF unconverged, 2 runs (16 atoms, 81 k-points, bands at 11 k-points, spin-polarised): 6.2 to 8.9 min each on 16 vCPUs (AMD EPYC).", "Together these used 7.7 vCPU-hours."]}}